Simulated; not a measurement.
{"material": "amorphous Ti₀.₈Sr₀.₂O₁.₈ on 4H-SiC", "family": "amorphous insulators on GaN and silicon carbide", "design": {"channel": "4H-SiC", "host": "Ti", "guest": "Sr", "share": 0.2, "nitrogen": 0}, "what": "band alignment of amorphous Ti₀.₈Sr₀.₂O₁.₈ on 4H-SiC(0001)", "method": "The line-up is the mean of 10 stacks in r²SCAN, and the insulator's edges are the median of 6 vibrating cells in dielectric-dependent PBE0. All were quenched with the learned potential PET-MAD. The channel's edges are HSE06's, with spin–orbit coupling. The code is our DFT code, but for the channel's lattice and spin–orbit shift and the permittivity, which are VASP's. The interfaces are abrupt, with no interlayer. A stack has a gap if r²SCAN gives it over 0.3 eV at its one k-point. The others are averaged in, and the barriers are unsound if they are the majority. VASP is version 6.6.1, in our patched build r9 for the channel, and our patched build r10 for the permittivity. Stacks and cells of the glass are tested by their structures, with limits of our own, and those that fail are left out of the means. A stack fails if no chain of bonds leads through its insulator, if it holds a molecule of N₂, or if it partly crystallised. A cell of the glass fails for either of the last two reasons, and also counts as partly crystallised if neighbouring cations' bond-order vectors q₆ overlap by over 0.5 on average. One with a bond between two anions is also run in r²SCAN on 2×2×2 k-points, and fails unless it has a gap of at least 0.5 eV there. Any that fail several tests are counted under only one. The method's own check against measurements was made without these tests. In 5 of the 6 cells of the glass that count, the conduction edge passes over a different number of empty levels in the snapshot than at rest, so its shift with the vibrations is partly a change of level. PET-MAD gives forces in two ways, as the gradient of its energy and by a quicker direct prediction, which needn't agree with it. The glass alone was quenched with the gradient. The stacks, and the glasses in the method's own check against measurements, were quenched with the direct forces. On average, the middles of the stacks' films are 93% as dense as the glass. The optical permittivity is from r²SCAN in VASP.", "check_against_measurements": {"summary": "Barriers for holes were compared with 18 photoemission values from three groups, mostly of simple oxides on GaN. A change of insulator within one group's values was 0.63 eV off, against 1.03 eV for predicting no change, but among the metal oxides alone it was hardly better than predicting no change. Barriers for electrons failed the same check (1.6 eV off, no better than no change), and oxynitrides, the interface's own dipole and the other properties are unchecked.", "properties": {"barrier for holes": {"bar": "missed, with an error in a change of 0.63 eV, where 0.5 was allowed and predicting no change gives 1.03", "least_change_taken_as_resolved": "0.65 eV"}}, "failed": {"barrier for electrons": "an error in a change of 1.63 eV, against a bar of 0.50 and 1.60 for predicting no change"}}, "known_limit": "Against 12 measured cases on GaN and SiC, ten of this method's conduction edges were within about 0.8 eV, as often high as low. MgO's was about 3 eV too low, and that of an oxide of Al and Ti 1.5 eV too high. So a change in the barrier for electrons between insulators was no better than predicting none.", "caveats": ["By our own rule, a cell is partly crystallised if its cations' strongest Bragg peak is over half a perfect crystal's. Glassy ones have 0.15 to 0.4 of it, and some lie between.", "The hybrid's gaps of these glasses can miss those of real films by about 2 eV either way. Silica's is 9.9 eV against a measured 8.9 (Afanas'ev and Stesmans, 2000), and MgO's barriers on GaN are 2.3 eV for holes and 0.1 for electrons, against a measured 1.2 and 2.8 (Supardan and colleagues, 2019)."], "percent_of_stacks_with_a_gap": 100.0, "channel_gap_ev": 3.137, "values": {"electron_barrier_ev": -0.172, "hole_barrier_ev": 2.245, "insulator_gap_ev": 5.21, "density_g_cm3": 3.453, "optical_permittivity": 4.071}, "standard_errors_of_sampling": {"electron_barrier_ev": 0.085, "hole_barrier_ev": 0.075, "insulator_gap_ev": 0.065, "density_g_cm3": 0.046, "optical_permittivity": 0.065}, "tests_of_the_structures": {"stacks": {"calculated": 10, "passed": 10}, "cells_of_the_glass": {"calculated": 6, "passed": 6}}, "definitions": "The barrier for holes is the channel's valence edge less the insulator's, and that for electrons is the insulator's conduction edge less the channel's. By our own rule, the glass's valence edge passes over one filled level for every 20 anions, which in oxides usually puts it 0.2 to 0.7 eV under the highest, and with nitrogen can put it further. Its conduction edge passes over up to as many empty levels that are spread over fewer than ten atoms.", "run_times": ["r²SCAN and HSE06 on the channel's crystal in our DFT code (8 atoms): 8 s on 16 vCPUs (Intel Xeon).", "melt and quench of the insulator on the channel with PET-MAD, 10 runs (278 atoms): 1,322 to 4,256 s each on 16 vCPUs (AMD EPYC).", "r²SCAN relaxation of the stack in our DFT code, 10 runs (374 atoms): 235 to 494 s each on 16 vCPUs (Intel Xeon).", "melt, quench and vibrations of the glass with PET-MAD, on its energy's gradient, 6 runs (98 atoms): 3,254 to 5,744 s each on 4 vCPUs (AMD EPYC).", "r²SCAN relaxation of the glass in our DFT code, 6 runs (98 atoms): 133 to 632 s each on 16 vCPUs (AMD EPYC, Intel Xeon).", "levels of the glass in our DFT code, once with HSE06 and twice with dielectric-dependent PBE0, 6 runs (98 atoms): 265 to 808 s each on 16 vCPUs (AMD EPYC, Intel Xeon)."]}